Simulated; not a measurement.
{"formula": "C5H9N3", "space_group": "P2_1/c", "property": "refractive index and optical absorption", "method": {"name": "r²SCAN+rVV10 by independent particles, moved to HSE06's gap, without excitons, local fields, phonons or spin–orbit coupling", "program": "dft", "known_error": "In our tests on three crystals of molecules or rare-gas atoms the refractive index was 6 to 9% too high, partly because their relaxed cells are denser than the measured ones."}, "notes": ["Local fields, which are strong in a molecule or a molecular ion, would lower the index most along its bonds, and can halve the birefringence.", "The onsets rest on HSE06's gap, which is too narrow in such crystals, and leave out excitons, which lower a real edge and so take back much of that error, or reverse it. In our two tests, that gap lay 0.3 and 0.4 eV above the measured edge of absorption.", "The remaining notes are on the crystal's structure and ground state.", "In a crystal of molecules, the gap in r²SCAN+rVV10 was typically 35 to 45% narrower than by G₀W₀ in our tests."], "structure": {"cell": {"a": 6.93, "b": 10.119, "c": 7.235, "beta": 100.66}, "sites": [["C", "4e", 0.0424, 0.0938, 0.284], ["C", "4e", 0.059, 0.2464, 0.2888], ["C", "4e", 0.3541, 0.1469, 0.3638], ["C", "4e", 0.3863, 0.127, 0.8712], ["C", "4e", 0.4097, 0.6921, 0.5691], ["H", "4e", -0.0015, 0.0585, 0.1384], ["H", "4e", 0.0339, 0.7042, 0.8294], ["H", "4e", 0.0248, 0.2126, 0.9195], ["H", "4e", 0.0668, 0.5574, 0.1369], ["H", "4e", 0.3136, 0.6665, 0.6677], ["H", "4e", 0.33, 0.0896, 0.9938], ["H", "4e", 0.3394, 0.6605, 0.4283], ["H", "4e", 0.366, 0.5967, -0.0089], ["H", "4e", 0.3892, 0.0466, 0.7713], ["N", "4e", 0.2407, 0.4549, 0.8658], ["N", "4e", 0.267, 0.2375, 0.786], ["N", "4e", 0.4534, 0.6662, 0.0722]], "relaxed_in": "r²SCAN+rVV10", "starting_structure": "a measured one from the Crystallography Open Database"}, "values": {"refractive_index_at_long_wavelengths": 1.7, "electronic_permittivity": 2.9, "refractive_index_at_589_nm": 1.72, "refractive_index_at_589_nm_by_polarisation": {"at 7° from c": 1.62, "along b": 1.76, "nearly perpendicular to the bc plane": 1.79}, "birefringence_at_long_wavelengths": 0.16, "birefringence_at_589_nm": 0.171, "abbe_number": 49, "onset_of_direct_absorption_at_1_per_μm_eV": 6.07, "onset_above_band_gap_eV": 0.02, "onset_of_direct_absorption_at_10_per_μm_eV": 6.22, "direct_absorption_at_589_nm_per_μm": 0, "efficiency_of_an_ideal_solar_cell_0.5_μm_thick_by_direct_absorption_percent": 0.0}, "ground_state": {"method": "r²SCAN+rVV10", "program": "dft", "energy_above_hull_meV_per_atom": 167, "magnetic_order": "none"}, "notes_on_the_results": {"notes": ["Every transition is moved up by 1.02 eV, which makes the least direct gap 6.07 eV, as in HSE06. The band gap in HSE06 is 6.05 eV, and without phonons nothing is absorbed between the two.", "The transition across r²SCAN+rVV10's least direct gap, at Γ, is allowed: its Kane energy 2|p|²/m is 1.34 eV, as a mean over polarisations.", "Some polarisation reaches 1 per μm at 6.07 eV, and at 6.28 eV all of them do, a spread of 0.21 eV. The first polarisation lies along b and the last nearly perpendicular to the ab plane, 90° apart.", "Up to 13 eV, the mean ε₂, smoothed by 0.1 eV, has peaks of 3.3 at 6.7 eV and 1.1 at 8.3 eV.", "The remaining notes are on the crystal's structure and ground state.", "Its volume ends 8% smaller than in the measured structure from which it began. The calculation leaves out thermal and zero-point expansion.", "Another structure of this formula, in space group P2_12_12_1, made of separate C₅H₉N₃ molecules whose atoms are bonded differently, lies 31 meV per atom below the crystal."]}, "run_times": {"this_property": ["HSE06 single point with band energies (68 atoms, 12 k-points, bands at 7 k-points): 17 s on 16 vCPUs (AMD EPYC).", "r²SCAN+rVV10 single point with independent-particle optics (68 atoms, 36 k-points, 18-point k-mesh for the optics, 227 bands, k·p interpolation between the k-points): 34 s on 16 vCPUs (AMD EPYC).", "r²SCAN+rVV10 single point with independent-particle optics (68 atoms, 36 k-points, 1 k-point for the optics, 100 empty bands): 19 s on 16 vCPUs (AMD EPYC).", "Together these used 19 vCPU-minutes."]}}